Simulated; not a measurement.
{"formula": "MnTaS4", "space_group": "C2/m", "property": "relaxed structure and formation energy", "method": {"name": "r²SCAN+rVV10", "program": "dft", "known_error": "On layered crystals in our tests, it missed measured formation enthalpies by 0.08 eV per atom and volumes by 1.9% on average. Its competing phases and elements may have used any of our builds. Put on one zero, their energies agreed within 0.13 meV per atom in nine of ten, but about one magnetic run in fifty ended in another state."}, "notes": ["A learned potential took the relaxation's first steps, and DFT finished it. No distortion of lower symmetry was looked for, except any that an order of spins or orbitals brings, so the crystal may be unstable against one.", "The values with spin–orbit coupling rest on a further run, with no atom moved and the spins started along c. All the others leave it out.", "The hull is built from a list of measured and predicted phases of these elements, in the same method. Most of those were relaxed by a learned potential and then loosely by DFT, which in a few left the potential's cell as it was.", "In our tests the cohesive energies of 22 transition metals missed by 0.4 eV per atom on average, and a compound carries its elements' errors in proportion.", "The states at the Fermi level are averaged over about 0.1 eV.", "A label such as S1 counts that element's sites, in the structure's order.", "The formation energy is relative to antiferromagnetic δ-Mn (lower in r²SCAN+rVV10 than its usual form), bcc Ta and orthorhombic S₈.", "Without a U, r²SCAN+rVV10 can turn an insulating sulfide or selenide with moments into a metal, as r²SCAN did GaV₄S₈ in our tests, though most such metals had no gap in HSE06 either.", "r²SCAN+rVV10 can give a metal moments that are too large, or that the real one lacks, and can choose the wrong order."], "values": {"formation_energy_eV_per_atom": -0.986, "energy_above_hull_meV_per_atom": 26, "cohesive_energy_eV_per_atom": 5.0, "band_gap_eV": 0.0, "states_at_fermi_level_per_eV_per_atom": 0.29, "unenhanced_sommerfeld_coefficient_mJ_per_K2_per_mol_of_atoms": 0.69, "density_g_per_cm3": 5.14, "volume_Å3_per_atom": 19.59, "magnetic_order": "ferromagnetic", "kind_of_order_is_decided_in_this_method": true, "net_moment_μB_per_formula_unit": 3.85, "formation_energy_with_spin_orbit_eV_per_atom": -0.984, "band_gap_with_spin_orbit_eV": 0.0, "states_at_fermi_level_with_spin_orbit_per_eV_per_atom": 0.29, "dimensions_of_bonding": 2, "is_polar": false, "nearest_neighbours_Å": {"Mn–S": 2.39, "Ta–S": 2.41}, "neighbours": {"Mn": "6 S (2 at 2.39 and 4 at 2.43 Å) [MnS₆ octahedron]", "Ta": "6 S (2 at 2.41 and 4 at 2.46 Å) [TaS₆ octahedron]", "S1": "1 Mn at 2.39 Å and 2 Ta at 2.46 Å", "S2": "1 Ta at 2.41 Å and 2 Mn at 2.43 Å"}, "shortest_distances_of_other_pairs_Å": {"Mn–Ta": 3.43, "Mn–Mn": 3.45, "Ta–Ta": 3.45}, "lowest_mixture_of_other_formulas": [{"formula": "MnS2", "space_group": "P-3m1", "share_of_atoms": 0.417, "formation_energy_eV_per_atom": -0.8, "structure_is_by_analogy": true}, {"formula": "MnTa4S8", "space_group": "P6_3/mmc", "share_of_atoms": 0.361, "formation_energy_eV_per_atom": -1.285, "structure_is_from": "the Materials Project"}, {"formula": "TaS3", "space_group": "P2_1/m", "share_of_atoms": 0.222, "formation_energy_eV_per_atom": -0.964, "structure_is_from": "the Materials Project"}], "energy_above_that_mixture_meV_per_atom": 26}, "structure": {"cell": {"a": 12.972, "b": 3.45, "c": 5.933, "beta": 117.68}, "sites": [["Mn", "2a", 0, 0, 0], ["Ta", "2d", 0, 0.5, 0.5], ["S", "4i", 0.1234, 0, 0.4504], ["S", "4i", 0.3787, 0, 0.045]], "relaxed_in": "r²SCAN+rVV10", "before_relaxation": {"source": "a calculated one from the Alexandria database", "space_group": "C2/m", "cell": {"a": 14.269, "b": 3.359, "c": 5.71, "beta": 112.44}, "sites": [["Mn", "2a", 0, 0, 0], ["Ta", "2d", 0, 0.5, 0.5], ["S", "4i", 0.1128, 0, 0.4297], ["S", "4i", 0.3931, 0, 0.0477]]}}, "notes_on_the_results": {"notes": ["Through its 6 S, Mn shares edges with 2 Mn and 4 Ta. Through its 6 S, Ta shares edges with 4 Mn and 2 Ta.", "The strongest bonds, judged by their lengths, form layers, and the shortest contact between those is S–S at 3.51 Å.", "Another structure of this formula, one built by analogy with a form of TaOsTe₄, in space group Pmn2_1, lies 7 meV per atom above the crystal.", "Its electrons could fill whole bands, but these overlap the next by at least 0.75 eV."]}, "run_times": {"relaxation_and_ground_state": ["The learned potential PET-OMat, first guess at the structure, which DFT may not use (6 atoms): 7 s on 4 vCPUs (AMD EPYC).", "r²SCAN+rVV10 single point (6 atoms, 80 k-points, spin-polarised): 10 s on 4 vCPUs (AMD EPYC).", "r²SCAN+rVV10 single point, 19 runs (spin-polarised, light settings): from 7 s (6 atoms, 560 k-points) to 34 s (24 atoms, 140 k-points) on 16 vCPUs (AMD EPYC), summing to 3.6 min.", "r²SCAN+rVV10 relaxation, 10 runs (spin-polarised): from 17 s (6 atoms, 384 k-points, 6 steps) to 1.7 min (24 atoms, 240 k-points, 5 steps) on 16 vCPUs (AMD EPYC), summing to 5.8 min.", "r²SCAN+rVV10 single point with band energies (6 atoms, 960 k-points, bands at 483 k-points, spin-polarised): 25 s on 16 vCPUs (AMD EPYC).", "r²SCAN+rVV10 single point with density of states (6 atoms, 225 k-points, 1,800-point k-mesh for the density of states, spin-polarised): 10 s on 16 vCPUs (AMD EPYC).", "r²SCAN+rVV10+SOC single point with density of states (6 atoms, 225 k-points, 1,800-point k-mesh for the density of states): 24 s on 16 vCPUs (AMD EPYC).", "Together these used 2.8 vCPU-hours."]}}